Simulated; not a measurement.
{"formula": "Ba2VO4", "space_group": "I4/mmm", "property": "lattice thermal conductivity", "of": {"temperature_K": 300}, "method": {"name": "harmonic phonons by finite displacements in r²SCAN+U", "program": "Our DFT code for the forces and phonopy 4.13 for the interpolation, with our own scripts for the force constants and sums", "known_error": "In our tests of r²SCAN, 11 of 136 crystals with a measured structure had an imaginary mode, and in 7 crystals whose lowest mode was at 20i to 73i cm⁻¹, VASP's lay within 9 cm⁻¹ of it."}, "notes": ["Its magnetic state has less symmetry than its space group, as has any distortion that comes with it, which can split modes, and where it makes two kinds of one named point, the softer is listed.", "The remaining notes are on the crystal's structure and ground state.", "r²SCAN+U can choose the wrong magnetic order, or give one to a crystal that really has none.", "A U can give moments to a compound with one d electron that really has none, as it does the metal SrVO₃, and VO₂, whose ions really pair."], "caution": "Some of these results are doubtful; see the notes after them.", "values": {"conductivity_W_per_m_K": null}, "structure": {"cell": {"a": 4.037, "c": 13.047}, "sites": [["Ba", "4e", 0, 0, 0.3596], ["V", "2a", 0, 0, 0], ["O", "4c", 0, 0.5, 0], ["O", "4e", 0, 0, 0.1441]], "relaxed_in": "r²SCAN+U (U = 1 eV on V)", "starting_structure": "a calculated one from the Alexandria database"}, "ground_state": {"method": "r²SCAN+U", "program": "our DFT code", "energy_above_hull_meV_per_atom": 21, "magnetic_order": "antiferromagnetic"}, "notes_on_the_results": {"notes": ["No conductivity was calculated, since the Boltzmann equation needs every phonon to be real.", "There are imaginary modes at 2 of the 8 wavevectors that were calculated. The lowest calculated mode is 49i cm⁻¹ at Γ. It has 68% of its kinetic energy on O and 31% on V, and moves the atoms mostly perpendicular to c. O moves furthest. So the crystal would distort at 0 K, unless zero-point motion prevents it. Heat can make such a structure stable, which harmonic phonons can't show.", "The remaining notes are on the crystal's structure and ground state.", "The crystal lies 21 meV per atom above another structure of this formula, one from the Materials Project in space group P2_1/c.", "The lowest calculated mixture of competing phases rests on the fitted energy of V, with which that metal's compounds are usually off by 0.1 eV for each of its atoms, and seldom by over 0.3. Alloys and other metal-rich compounds of V are left out in r²SCAN+U, and one of them might lower the mixture."]}, "run_times": {"this_property": ["Our DFT code, r²SCAN+U single point (14 atoms, 128 k-points, spin-polarised): 22 s on 4 vCPUs (AMD EPYC).", "Our DFT code, r²SCAN+U single point, 51 runs (spin-polarised): from 16 s (14 atoms, 128 k-points) to 2.1 min (28 atoms, 64 k-points) on 16 vCPUs, summing to 35 min.", "Our DFT code, PBEsol+U single point, 5 runs (14 atoms, spin-polarised): from 8 s (48 k-points) to 24 s (200 k-points) on 4 vCPUs (AMD EPYC), summing to 65 s.", "Our DFT code, PBEsol+U search for the lowest filling of the orbitals, 2 runs (14 atoms, 3×3×3 k-mesh, spin-polarised, light settings): 6 to 44 s each on 4 vCPUs (AMD EPYC).", "Our DFT code, PBEsol+U relaxation (14 atoms, 48 k-points, spin-polarised, 6 steps): 28 s on 4 vCPUs (AMD EPYC).", "Our DFT code, PBEsol+U single point with band energies (14 atoms, 200 k-points, bands at 60 k-points, spin-polarised): 11 s on 16 vCPUs (AMD EPYC).", "Our DFT code, PBEsol+U single point with band energies (14 atoms, 200 k-points, bands at 22 k-points, spin-polarised): 26 s on 4 vCPUs (AMD EPYC).", "Our DFT code, PBEsol+U DFPT permittivity and Born charges with their ground state (14 atoms, 120 k-points, 480-point k-mesh for the field's response in a reduced basis, 800-point k-mesh for the sum of the electric susceptibility, spin-polarised): 4.6 min on 16 vCPUs (AMD EPYC).", "phonopy, phonon spectrum and thermal properties from given force constants (7 atoms): 2 s on 4 vCPUs (Intel Xeon).", "phonopy, phonon density of states from given force constants (7 atoms): 2 s on 4 vCPUs (Intel Xeon).", "Together these used 11 vCPU-hours."]}}